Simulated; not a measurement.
{"formula": "Sr2Ag2ZrS5", "space_group": "C2/m", "property": "refractive index and optical absorption", "method": {"name": "r²SCAN by independent particles, moved to HSE06's gap, without excitons, local fields, phonons or spin–orbit coupling", "program": "dft", "known_error": "In our tests on 54 crystals with direct gaps over 1.2 eV, it missed the refractive index measured below the gap by 3% on average, while Abbe numbers were about a quarter too high, and absorption near the edge was often only half the measured."}, "notes": ["The onsets share the error of HSE06's gap. In our tests on nine compounds of Cu with an early transition metal, HSE06 was usually too wide, by 0.3 eV on average, and in two such oxides of Ag it was within 0.25.", "Coordinates of k are in the reciprocal axes of the conventional cell.", "The remaining notes are on the crystal's structure and ground state.", "r²SCAN puts Cu's and Ag's filled d levels too high, so such a compound's gap is typically 0.6 to 1.1 eV too narrow, and can close."], "caution": "Some of these results are doubtful; see the notes after them.", "structure": {"cell": {"a": 13.024, "b": 3.895, "c": 10.285, "beta": 120.18}, "sites": [["Ag", "4i", 0.3496, 0, 0.5842], ["Sr", "4i", 0.1546, 0, 0.7418], ["Zr", "2a", 0, 0, 0], ["S", "2d", 0, 0.5, 0.5], ["S", "4i", 0.1716, 0, 0.2697], ["S", "4i", 0.3933, 0, 0.0571]], "relaxed_in": "r²SCAN", "starting_structure": "a calculated one, made by putting other elements into a structure from the Materials Project or the Crystallography Open Database and relaxing it with the learned potential PET-OMat"}, "values": {"refractive_index_at_long_wavelengths": 2.61, "electronic_permittivity": 6.81, "refractive_index_at_589_nm": 2.9, "refractive_index_at_589_nm_by_polarisation": {"along a": 2.7, "along b": 2.86, "perpendicular to the ab plane": 3.11}, "birefringence_at_long_wavelengths": 0.221, "birefringence_at_589_nm": 0.406, "abbe_number": null, "onset_of_direct_absorption_at_1_per_μm_eV": 1.98, "onset_above_band_gap_eV": 0.82, "onset_of_direct_absorption_at_10_per_μm_eV": 2.79, "direct_absorption_at_589_nm_per_μm": 1.2, "efficiency_of_an_ideal_solar_cell_0.5_μm_thick_by_direct_absorption_percent": 15.9}, "ground_state": {"method": "r²SCAN", "program": "dft", "energy_above_hull_meV_per_atom": 13, "magnetic_order": "none"}, "notes_on_the_results": {"notes": ["Every transition is moved up by 0.57 eV, which makes the least direct gap 1.47 eV, as in HSE06. The band gap in HSE06 is 1.16 eV, and without phonons nothing is absorbed between the two.", "The transition across r²SCAN's least direct gap, at a point near k = (0.7, 0, −0.14), is weak: its Kane energy 2|p|²/m is 0.06 eV, as a mean over polarisations. The first transition at that point whose mean Kane energy is 1 eV or more lies 1.81 eV higher.", "Direct absorption that is under 1 per μm, but can still matter in a thick piece, begins at the least direct gap of 1.47 eV.", "Some polarisation reaches 1 per μm at 1.48 eV, and at 2.00 eV all of them do, a spread of 0.52 eV. The first polarisation lies along b and the last perpendicular to the bc plane, 90° apart. In between, the strongest absorption falls back to 1.2 per μm, at 1.97 eV.", "Up to 8 eV, the mean ε₂, smoothed, has peaks of 7.0 at 3.1 eV, 6.8 at 3.7 eV and 7.4 at 6.2 eV.", "Light of 589 nm lies above the direct gap, so the index there is the real part of a complex one, which we haven't tested and which can change fast with the wavelength. The mean index rises by 0.3576 from 656 to 486 nm, for an Abbe number of 5.3, which doesn't count, since the crystal absorbs at or near those wavelengths.", "Sunlight (AM1.5G) offers 42.0 mA/cm² above the band gap of 1.16 eV, of which a film 500 nm thick on a mirror, with no reflection at its front, absorbs 20.3 by direct transitions. With only the radiative loss of a perfect absorber with that gap, a film's efficiency would be 15.9%. With so indirect a gap a real film also absorbs with a phonon's help, as silicon does, and could be far more efficient."]}, "run_times": {"this_property": ["HSE06 single point with band energies (10 atoms, 81 k-points, bands at 6 k-points): 39 s on 16 vCPUs (AMD EPYC).", "r²SCAN single point with independent-particle optics, 2 runs (10 atoms, 144 k-points): 22 s (1 k-point for the optics, 30 empty bands) and 8.0 min (58 empty bands) on 4 vCPUs (AMD EPYC).", "Together these used 44 vCPU-minutes."]}}